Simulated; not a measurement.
{"formula": "Mg3In2S6", "space_group": "R3", "property": "spontaneous polarisation and its reversal", "method": {"name": "r²SCAN+rVV10, by the Berry phase along a path from a relaxed non-polar structure, at 0 K", "program": "The DFT code, with our own scripts for that structure, the path, the branch and the barrier", "known_error": "In our tests on 22 ferroelectric phases, the polarisation at 0 K was typically 28% from the one measured at finite temperature and usually too high, by half or more in all five with barriers under 5 meV per atom. At worst it was 6.6 times the measured one in SrBi₂Ta₂O₉ and 3.5 times in Sn₂P₂S₆, or 1.9 and 2.3 times other published values, which we took up only after seeing those misses. No measurement tests the barrier or the field."}, "notes": ["The polarisation is the change from the reference, a non-polar structure halfway to the reversed crystal, on the one branch that the Berry phase follows over 7 points of a path from there to the crystal, which are interpolated and not relaxed. It is the charge that this route carries, and one that moves other atoms, or turns whole molecules, can give another size or the opposite sign.", "The reference was relaxed with its symmetry held, and is given with its own axes, origin and order of sites.", "The shifts of the crystal's sites run from the reference to the crystal, and are measured from the mean of the S atoms.", "The ideal field comes from the path's steepest slope of the energy against the polarisation, with the whole crystal turning over at once. Real crystals switch at far lower fields, by moving the walls between domains, if they don't break down first.", "Of four far references that were found, DFT was given only the two that a learned potential, PET-OMat, chose after relaxing each itself. No value here is the potential's.", "References were sought only in the crystal's primitive cell. An antipolar order that needs a larger cell wasn't tried, and could lie far lower, even below the crystal.", "The remaining notes are on the crystal's structure and ground state.", "The gap in r²SCAN+rVV10 is typically 20 to 30% too narrow, by our tests."], "caution": "Some of these results are doubtful; see the notes after them.", "structure": {"cell": {"a": 6.942, "c": 19.256}, "sites": [["Mg", "9b", 0.0017, 0.321, 0], ["In", "3a", 0, 0, 0.1631], ["In", "3a", 0, 0, 0.5002], ["S", "3a", 0, 0, 0.294], ["S", "3a", 0, 0, 0.6294], ["S", "3a", 0, 0, 0.9594], ["S", "9b", 0.0149, 0.3456, 0.4613]], "relaxed_in": "r²SCAN+rVV10", "starting_structure": "a calculated one, made by putting other elements into a structure from the Materials Project or the Crystallography Open Database and relaxing it with the learned potential PET-OMat"}, "values": {"spontaneous_polarisation_μC_per_cm2": 52.1, "switching_barrier_upper_bound_meV_per_atom": 28.7, "polar_well_depth_upper_bound_meV_per_atom": 17.6, "ideal_switching_field_upper_bound_MV_per_cm": 14.0, "its_components_along_the_axes_μC_per_cm2": {"c": 52.1}, "quanta_between_branches_μC_per_cm2": {"c": 115}, "shifts_along_the_polarisation_Å": {"Mg": 0.75, "In1": 0.77, "In2": 0.66, "S1": -0.01, "S2": 0.15, "S3": -0.15, "S4": 0.0}, "reference_band_gap_eV": 1.77, "reference_energy_above_the_crystal_meV_per_atom": 17.6, "reference_structure": {"space_group": "R32", "cell": {"a": 7.339, "c": 16.481}, "sites": [["Mg", "9d", 0.3377, 0, 0], ["In", "6c", 0, 0, 0.1716], ["S", "3a", 0, 0, 0], ["S", "6c", 0, 0, 0.3273], ["S", "9e", 0.3206, 0, 0.5]]}}, "ground_state": {"method": "r²SCAN+rVV10", "program": "dft", "energy_above_hull_meV_per_atom": 78, "magnetic_order": "none"}, "notes_on_the_results": {"notes": ["The path has a hump, 53% of the way from the crystal to the reference. It may be far smaller or absent on a better path, and another route could be easier. Without the hump, the barrier would be the reference's own height.", "The path has a gap at every point that was calculated.", "The search went on to far references, which take a large shear, or a shift of over 1.2 Å for some atom or 0.56 Å as a root mean square. Their paths' values are printed only for comparison, since a real crystal may well not switch by so long a route.", "A far one, in space group P-1, lies 144 meV per atom above the crystal. Its unrelaxed path's barrier is 224 meV per atom, and it carries 52.1 μC/cm².", "A far one, in space group P-1, lies 144 meV per atom above the crystal. Its unrelaxed path's barrier is 229 meV per atom, and it carries 52.1 μC/cm²."]}, "run_times": {"this_property": ["r²SCAN+rVV10 relaxation, 2 runs (11 atoms, 50 k-points): 13 s (2 steps) and 21 s (8 steps) on 4 vCPUs (AMD EPYC).", "r²SCAN+rVV10 relaxation, 4 runs (11 atoms): from 12 s (100 k-points, 5 steps) to 17 s (48 k-points, 14 steps) on 16 vCPUs (AMD EPYC), summing to 59 s.", "r²SCAN+rVV10 single point (11 atoms, 175 k-points): 13 s on 4 vCPUs (AMD EPYC).", "r²SCAN+rVV10 single point, 2 runs (11 atoms, 210 k-points): 11 to 13 s each on 16 vCPUs (AMD EPYC).", "r²SCAN+rVV10 single point with band energies, 2 runs (11 atoms, 50 k-points): 9 s (bands at 3 k-points) and 15 s (bands at 32 k-points) on 4 vCPUs (AMD EPYC).", "r²SCAN+rVV10 single point with band energies, 4 runs (11 atoms, 120 k-points): from 7 s (bands at 8 k-points) to 14 s (bands at 322 k-points) on 16 vCPUs (AMD EPYC), summing to 42 s.", "r²SCAN+rVV10 single point with Berry-phase polarisation, 7 runs (11 atoms, 5×5×5 k-mesh): 13 to 16 s each on 4 vCPUs (AMD EPYC), summing to 1.7 min.", "r²SCAN+rVV10 single point with Berry-phase polarisation, 20 runs (11 atoms, 6×6×6 k-mesh): 9 to 21 s each on 16 vCPUs (AMD EPYC), summing to 5.3 min.", "The learned potential PET-OMat, screening of polarisation-switching paths (11 atoms, 4 paths): 31 s on 4 vCPUs (AMD EPYC).", "Together these used 2.2 vCPU-hours."]}}